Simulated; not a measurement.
{"formula": "Zr4TiRu5", "space_group": "P4/mmm", "property": "electric field gradients and quadrupole couplings", "method": {"name": "r²SCAN", "program": "dft", "known_error": "In our tests on 74 crystals, 83 quadrupole couplings of various elements lay typically 10% from the measured ones, and within 25% four times in five, though small ones can be far off."}, "notes": ["The gradients are for atoms at rest. Vzz is the tensor's principal value of largest size. A coupling is the size of eQVzz/h, for the isotope's tabulated quadrupole moment Q (Stone, IAEA, INDC(NDS)-0833, 2021). A site's number counts its element's sites in the structure's order."], "caution": "Some of these results are doubtful; see the notes after them.", "values": {"sites": {"Zr1": {"Vzz_1e21_V_per_m2": null}, "Zr2": {"Vzz_1e21_V_per_m2": null}, "Ti": {"Vzz_1e21_V_per_m2": -0.67, "asymmetry": 0.0, "Vzz_axis": "along c", "isotope": "49Ti", "quadrupole_coupling_size_MHz": 3.97, "highest_NQR_line_MHz": 0.851}, "Ru1": {"Vzz_1e21_V_per_m2": 1.85, "asymmetry": 0.0, "isotope": "101Ru", "quadrupole_coupling_size_MHz": 20.5, "highest_NQR_line_MHz": 6.16}, "Ru2": {"Vzz_1e21_V_per_m2": -2.26, "asymmetry": 0.0, "isotope": "101Ru", "quadrupole_coupling_size_MHz": 25.2, "highest_NQR_line_MHz": 7.55}, "Ru3": {"Vzz_1e21_V_per_m2": 1.73, "asymmetry": 0.0, "isotope": "101Ru", "quadrupole_coupling_size_MHz": 19.3, "highest_NQR_line_MHz": 5.79}}}, "structure": {"cell": {"a": 3.222, "c": 16.118}, "sites": [["Zr", "2g", 0, 0, 0.1946], ["Zr", "2g", 0, 0, 0.3982], ["Ti", "1a", 0, 0, 0], ["Ru", "1d", 0.5, 0.5, 0.5], ["Ru", "2h", 0.5, 0.5, 0.0924], ["Ru", "2h", 0.5, 0.5, 0.2964]], "relaxed_in": "r²SCAN", "starting_structure": "a calculated one from the Alexandria database"}, "ground_state": {"method": "r²SCAN", "program": "dft", "energy_above_hull_meV_per_atom": 26, "magnetic_order": "none"}, "notes_on_the_results": {"notes": ["In 10²¹ V/m², Vzz comes out as +0.06 (asymmetry 0.00) at Zr1 and −0.17 (asymmetry 0.00) at Zr2. That isn't given as a value, since it changes much with the k-points.", "At Ti, a coarser mesh of k-points changes the gradient by 7%.", "At Ru1, Ru2 and Ru3, a coarser mesh of k-points may change the gradient by up to a quarter, or by 0.04 × 10²¹ V/m² where it is small."]}, "run_times": {"this_property": ["r²SCAN single point with electric field gradients, 2 runs (10 atoms): 13 s (1,176 k-points) and 17 s (2,352 k-points) on 16 vCPUs (AMD EPYC)."]}}